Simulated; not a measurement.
{"formula": "MgSb2O4", "space_group": "P4_2/mbc", "property": "point defect", "of": {"defect": "Li on Mg's site"}, "method": {"name": "HSE06 supercell at one k-point, with the atoms held where r²SCAN left them after a search in PBEsol, and corrected for its size", "program": "VASP 6.6.1, with our DFT code for the band gap and the permittivities, and pydefect 0.10.1 for the correction", "known_error": "Only two deep acceptors' levels were checked, which were 0.06 and 0.13 eV deeper than measured; it binds localised holes less deeply than our study in r²SCAN, by up to 2 eV in the widest gaps."}, "notes": ["Charges from +1 to −1 were calculated, in a supercell of 56 atoms whose images lie 10.4 Å apart. There, at one mean-value k-point, away from Γ, VASP relaxed eight defect structures with PBEsol, and then, with r²SCAN, the best at each charge that the defect held. A relaxation stops, often at its first step in the second functional, once it is predicted to gain under 4 meV more in the first or 8 meV in the second, and that gain is counted. One that runs out of steps may have up to 50 meV left. The size correction (after Kumagai and Oba) uses a static permittivity of 8.3 to 10.5 by axis.", "Only the nearest neighbours are listed, so longer bonds may be left out.", "The remaining notes are on the crystal's structure and ground state.", "The gap in r²SCAN is typically 20 to 30% too narrow, by our tests."], "caution": "Some of these results are doubtful; see the notes after them.", "structure": {"cell": {"a": 8.506, "c": 5.957}, "sites": [["Mg", "4d", 0, 0.5, 0.25], ["Sb", "8h", 0.1651, 0.1751, 0], ["O", "8g", 0.1773, 0.6773, 0.25], ["O", "8h", 0.1341, 0.4002, 0]], "relaxed_in": "r²SCAN", "starting_structure": "a calculated one from the Materials Project"}, "values": {"host_band_gap_eV": 3.42, "stable_charges": [0, -1], "further_charges_may_be_stable": true, "transition_levels": [{"charges": "0/-1", "above_valence_band_eV": null, "below_conduction_band_eV": null}]}, "ground_state": {"method": "r²SCAN", "program": "our DFT code", "energy_above_hull_meV_per_atom": 0, "magnetic_order": "none"}, "notes_on_the_results": {"notes": ["VASP then ran HSE06 on two of the defect's structures and on the perfect cell, with the atoms held. Those are the states that were stable in r²SCAN or might become so, and the hybrid hasn't tested any other charge. The valence-band top is the perfect cell's highest level, moved by r²SCAN's step from its k-point to the true top, and the gap of 3.4 eV is HSE06's by our DFT code. These values leave out spin–orbit coupling, which narrows the ground state's gap by 0.02 eV.", "As the Fermi level rises through the gap, the defect's charge goes from 0 to −1. (0/−1) isn't settled: at a charge of 0, the study in r²SCAN, with self-interaction taken out, traps its hole, and the hybrid binds it less than that study does, and by under 0.6 eV if at all, on a structure from that study. It isn't known whether the defect can turn positive.", "Counting from the valence-band top, the study from r²SCAN's energies, in the same gap, has (0/−1) at 0.77 eV. That study's energy at a charge of 0 isn't plain r²SCAN's, whose self-interaction tends to spread a carrier. The trapped hole's energy is taken from its orbital, as calculated in the same structure without that carrier.", "At a charge of −1, it has 6 O at 2.12 to 2.16 Å, where Mg had 6 O at 2.06 to 2.13 Å.", "With self-interaction taken out, the study in r²SCAN traps a hole 0.77 eV from the valence-band top, at a charge of 0. Methods can differ by half an eV or more on such a carrier, even on one structure.", "These further numbers aren't settled. A state at a charge of 0 isn't counted, since a carrier is bound less than in r²SCAN with its self-interaction taken out. If it is counted, then by HSE06's own states, at 0 and −1, (0/−1) lies 0.46 eV above the valence-band top.", "No starting structure put a second hole into the first one's distortion, so a state with two may lie lower than any here, which would deepen its level or add one.", "HSE06 often makes so wide a gap too narrow, by a few tenths of an eV or, in the widest, by over 2 eV, so levels may lie further from one edge or both than is given, and one just inside the true gap may be missed."]}, "run_times": {"this_property": ["Our DFT code, r²SCAN single point (28 atoms, 24 k-points): 15 s on 4 vCPUs (Intel Xeon Platinum 8175M).", "Our DFT code, HSE06 single point (28 atoms, 36 k-points): 1.9 min on 16 vCPUs (AMD EPYC).", "Our DFT code, r²SCAN single point with band energies (28 atoms, 54 k-points, bands at 4 k-points): 14 s on 4 vCPUs (Intel Xeon 6975P-C).", "Our DFT code, r²SCAN DFPT Γ-point phonons, permittivity and Born charges with their ground state (28 atoms, 54 k-points, further k-points of its own for the field's response): 5.7 min on 4 vCPUs (AMD EPYC 9R45).", "pydefect, finite-size charge corrections, 12 runs: 2 to 3 s each on 4 vCPUs, summing to 26 s.", "Its runs, timed or not, include those on the perfect crystal, and the semilocal search for the defect's structures."]}}